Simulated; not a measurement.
{"formula": "Pt3Zn7", "space_group": "C2/m", "property": "Bader charges", "method": {"name": "r²SCAN, with Bader's analysis of the density", "program": "our DFT code", "known_error": "In our tests on over 100 crystals, our DFT code's and VASP's mean charges of an element differed by 0.01 e in the median, and by about 0.3 e at most, in perchlorates, where our DFT code's match a calculation with all the electrons."}, "notes": ["Sites are numbered by element in the order of the structure's list, and are given only where an element's atoms differ by 0.05 e or more.", "A Bader charge is not an oxidation state: in a salt it's usually smaller, and in an alloy it also counts how the atoms share the space.", "Our own script averages the atoms' charges, and gives any maximum of the density on a bond between two like atoms of a non-metal or metalloid to those atoms.", "Electrons between the atoms, as in an electride, count as an atom's unless the density has a maximum there.", "The values leave out spin–orbit coupling."], "values": {"mean_charges_e": {"Pt": -0.97, "Zn": 0.42}, "charges_of_unlike_sites_e": {"Pt1": -1.04, "Pt2": -0.94, "Zn1": 0.37, "Zn2": 0.47, "Zn3": 0.41, "Zn4": 0.4}, "mean_basin_volumes_Å3": {"Pt": 19.8, "Zn": 11.6}}, "structure": {"cell": {"a": 13.905, "b": 3.858, "c": 5.387, "beta": 102.83}, "sites": [["Pt", "2a", 0, 0, 0], ["Pt", "4i", 0.1934, 0, 0.6232], ["Zn", "2c", 0, 0, 0.5], ["Zn", "4i", 0.2004, 0, 0.1178], ["Zn", "4i", 0.3944, 0, 0.6914], ["Zn", "4i", 0.4029, 0, 0.1963]], "relaxed_in": "r²SCAN", "starting_structure": "a calculated one from the Alexandria database"}, "ground_state": {"method": "r²SCAN", "program": "our DFT code", "energy_above_hull_meV_per_atom": 39, "magnetic_order": "none"}, "run_times": {"this_property": ["Our DFT code, r²SCAN single point with Bader charges (10 atoms, 675 k-points): 23 s on 16 vCPUs (AMD EPYC)."]}}